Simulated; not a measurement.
{"formula": "ZrPdPt4", "space_group": "Cmcm", "property": "plasma frequency and Fermi velocity", "method": {"name": "r²SCAN", "program": "The DFT code and BoltzTraP2 26.3.1", "known_error": "In our tests on 28 metals, its plasma frequencies missed the measured ones by 13% in the median and were mostly too high, most of all in the magnets Fe and FeSn, at 1.7 and 2.6 times the measured."}, "notes": ["BoltzTraP2 interpolated the bands from 9252 irreducible k-points. The sums over the Fermi surface are at 300 K, without spin–orbit coupling. The plasma frequency is Drude's, unscreened. All electrons are taken to have one mean free path λ, which isn't calculated. Correlations that make electrons heavier are left out."], "structure": {"cell": {"a": 3.949, "b": 11.972, "c": 8.076}, "sites": [["Zr", "4c", 0, 0.1656, 0.25], ["Pd", "4c", 0, 0.8292, 0.25], ["Pt", "4a", 0, 0, 0], ["Pt", "4c", 0, 0.4974, 0.25], ["Pt", "8f", 0, 0.3348, 0.5003]], "relaxed_in": "r²SCAN", "starting_structure": "a calculated one from the Alexandria database"}, "values": {"plasma_frequency_eV": 3.96, "rms_fermi_velocity_1e5_m_per_s": 4.1, "resistivity_times_mean_free_path_1e-16_ohm_m2": 14.1, "lowest_plasma_frequency_eV": 3.49, "highest_plasma_frequency_eV": 4.32, "resistivity_times_mean_free_path_along_best_axis_1e-16_ohm_m2": 12.0, "resistivity_times_mean_free_path_along_worst_axis_1e-16_ohm_m2": 17.2}, "ground_state": {"method": "r²SCAN", "program": "dft", "energy_above_hull_meV_per_atom": 11, "magnetic_order": "none"}, "notes_on_the_results": {"notes": ["The plasma frequency is 4.32 eV along a, 4.03 along c and 3.49 along b, with a root mean square of 3.96. On their own k-mesh, these sums have 0.57 states per eV and atom at the Fermi level.", "The resistivity times λ is 12.0 × 10⁻¹⁶ Ω m² along a, 14.1 along c and 17.2 along b, with a harmonic mean of 14.1."]}, "run_times": {"this_property": ["r²SCAN single point with band energies, 24 runs (12 atoms, 240 k-points): from 11 s (bands at 81 k-points) to 98 s (bands at 926 k-points) on 16 vCPUs, summing to 16 min.", "BoltzTraP2, band interpolation and Boltzmann transport, 4 runs (12 atoms, 7 bands): from 3 s (81 irreducible k-points) to 10 s (1,224 irreducible k-points) on 4 vCPUs (AMD EPYC), summing to 22 s.", "BoltzTraP2, band interpolation and Boltzmann transport, 2 runs (12 atoms, 7 bands): 55 s (3,292 irreducible k-points) and 5.6 min (9,252 irreducible k-points) on 32 vCPUs (AMD EPYC).", "Together these used 7.7 vCPU-hours."]}}